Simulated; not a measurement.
{"formula": "Sr2Cu15Ga2", "space_group": "R-3m", "property": "Bader charges", "method": {"name": "r²SCAN, with Bader's analysis of the density", "program": "our DFT code", "known_error": "In our tests on over 100 crystals, our DFT code's and VASP's mean charges of an element differed by 0.01 e in the median, and by about 0.3 e at most, in perchlorates, where our DFT code's match a calculation with all the electrons."}, "notes": ["Sites are numbered by element in the order of the structure's list, and are given only where an element's atoms differ by 0.05 e or more.", "A Bader charge is not an oxidation state: in a salt it's usually smaller, and in an alloy it also counts how the atoms share the space.", "Our own script averages the atoms' charges, and gives any maximum of the density on a bond between two like atoms of a non-metal or metalloid to those atoms.", "Electrons between the atoms, as in an electride, count as an atom's unless the density has a maximum there."], "values": {"mean_charges_e": {"Sr": 1.35, "Cu": -0.19, "Ga": 0.1}, "charges_of_unlike_sites_e": {"Cu1": -0.18, "Cu2": -0.16, "Cu3": -0.23}, "mean_basin_volumes_Å3": {"Sr": 17.0, "Cu": 14.0, "Ga": 14.8}}, "structure": {"cell": {"a": 8.675, "c": 12.613}, "sites": [["Sr", "6c", 0, 0, 0.3495], ["Cu", "9d", 0.5, 0, 0.5], ["Cu", "18f", 0.2924, 0, 0], ["Cu", "18h", 0.1623, 0.8377, 0.1772], ["Ga", "6c", 0, 0, 0.1001]], "relaxed_in": "r²SCAN", "starting_structure": "a calculated one from the Alexandria database"}, "ground_state": {"method": "r²SCAN", "program": "our DFT code", "energy_above_hull_meV_per_atom": 66, "magnetic_order": "none"}, "run_times": {"this_property": ["Our DFT code, r²SCAN single point with Bader charges (19 atoms, 400 k-points): 31 s on 16 vCPUs (Intel Xeon)."]}}